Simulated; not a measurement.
{"formula": "SrSnS3", "space_group": "Pnma", "property": "point defect", "of": {"defect": "interstitial H"}, "method": {"name": "HSE06 supercell at one k-point, with the atoms held where r²SCAN left them after a search in PBEsol, and corrected for its size", "program": "VASP 6.6.1, with our DFT code for the band gap and the permittivities, and pydefect 0.10.1 for the correction"}, "notes": ["Charges from +1 to −1 were calculated, in a supercell of 80 atoms whose images lie 11.4 Å apart. There, at one mean-value k-point, away from Γ, VASP relaxed twelve defect structures with PBEsol, and then, with r²SCAN, the best at each charge that the defect held. A relaxation stops, often at its first step in the second functional, once it is predicted to gain under 4 meV more in the first or 8 meV in the second, and that gain is counted. One that runs out of steps may have up to 50 meV left. The size correction (after Kumagai and Oba) uses a static permittivity of 14 to 20 by axis.", "VASP then ran HSE06 on four of the defect's structures and on the perfect cell, with the atoms held. Those are the states that were stable in r²SCAN or might become so, and the hybrid hasn't tested any other charge. The valence-band top is the perfect cell's highest level, moved by r²SCAN's step from its k-point to the true top, and the gap of 1.6 eV is HSE06's by our DFT code. These values leave out spin–orbit coupling, which hardly changes the ground state's gap.", "Only its likeliest places were calculated, so a lower one may have been missed. Only the nearest neighbours are listed, so longer bonds may be left out.", "A shallow level's depth isn't the hybrid's own, since the model takes its mass and permittivity from the study in r²SCAN.", "The remaining notes are on the crystal's structure and ground state.", "The gap in r²SCAN is typically 20 to 30% too narrow, by our tests."], "values": {"host_band_gap_eV": 1.61, "stable_charges": [1, 0], "further_charges_may_be_stable": true, "transition_levels": [{"charges": "+1/0", "above_valence_band_eV": 1.58, "below_conduction_band_eV": 0.03, "kind": "shallow donor"}]}, "structure": {"cell": {"a": 8.336, "b": 3.888, "c": 14.179}, "sites": [["Sr", "4c", 0.0754, 0.25, 0.1769], ["Sn", "4c", 0.3278, 0.25, 0.9422], ["S", "4c", 0.2039, 0.25, 0.785], ["S", "4c", 0.3472, 0.25, 0.5047], ["S", "4c", 0.4737, 0.25, 0.1043]], "relaxed_in": "r²SCAN", "starting_structure": "a calculated one from the Materials Project"}, "ground_state": {"method": "r²SCAN", "program": "our DFT code", "energy_above_hull_meV_per_atom": 4, "magnetic_order": "none"}, "notes_on_the_results": {"notes": ["As the Fermi level rises through the gap, the defect's charge goes from +1 to 0. (+1/0) is shallow: no deeper state of its electron was found, and a hydrogen-like model with a calculated band mass of 0.61 free-electron masses binds it by roughly 0.029 eV. No negative state was found to be stable in the gap (but no starting structure put a second electron into the first one's distortion).", "Counting from the valence-band top, the study from r²SCAN's energies, in the same gap, has (+1/0) at 1.54 eV. That study's energy at a charge of 0 isn't plain r²SCAN's, whose self-interaction tends to spread a carrier. The trapped electron's energy is taken from its orbital, as calculated in the same structure without that carrier. Not all of that study's levels are settled.", "At a charge of +1, it has 1 S at 1.40 Å."], "on_the_method": {"known_error": "This sort of defect wasn't checked systematically, but donors' levels deeper than 0.1 eV were 0.3 eV from measured ones on average, and anion vacancies' 0.5 eV."}}, "run_times": {"this_property": ["Our DFT code, r²SCAN single point (20 atoms, 24 k-points): 17 s on 4 vCPUs (AMD EPYC).", "Our DFT code, HSE06 single point with band energies (20 atoms, 32 k-points, bands at 4 k-points): 2.6 min on 32 vCPUs (AMD EPYC).", "Our DFT code, r²SCAN single point with band energies (20 atoms, 42 k-points, bands at 4 k-points): 23 s on 4 vCPUs (AMD EPYC).", "Our DFT code, r²SCAN DFPT Γ-point phonons, permittivity and Born charges with their ground state (20 atoms, 60 k-points, further k-points of its own for the field's response): 1.7 min on 16 vCPUs (AMD EPYC).", "pydefect, finite-size charge corrections, 21 runs: 2 to 5 s each on 4 vCPUs, summing to 59 s.", "Its runs, timed or not, include those on the perfect crystal, and the semilocal search for the defect's structures."]}}